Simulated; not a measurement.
{"formula": "K2AuP", "space_group": "Cmcm", "property": "dielectric response", "method": {"name": "r²SCAN perturbation theory for the field, and r²SCAN+rVV10 finite displacements for the vibrations, at 0 K", "program": "dft", "known_error": "In our tests against measurements, in r²SCAN, electronic permittivities over 5, in transition metals' compounds, were typically 16% too high (12 crystals), and static ones under 20 in those compounds were 13% off (10, mostly measured at room temperature)."}, "notes": ["In our tests on crystals that have gaps under 1.5 eV and no Pb or Bi, the electronic permittivity was up to 40% off.", "The indices and the reflectance, at normal incidence, hold well below the gap and above the vibrations, and the polarisability is by Clausius and Mossotti's relation. A single permittivity is a mean over directions, and the single index and the reflectance follow from the mean electronic permittivity. The principal indices are listed lowest first, and the birefringence is their spread.", "Tensors have x along a and y in the plane of a and b, and a Born tensor is that of the atom at its site's listed position, with a row for each direction of the field.", "The listed frequencies are harmonic, at Γ and transverse, with each degenerate set given once. Stability away from Γ wasn't calculated.", "The values leave out spin–orbit coupling.", "The remaining notes are on the crystal's structure and ground state.", "The gap in r²SCAN+rVV10 is typically 20 to 30% too narrow, by our tests."], "caution": "Some of these results are doubtful; see the notes after them.", "structure": {"cell": {"a": 9.68, "b": 7.396, "c": 6.086}, "sites": [["K", "8g", 0.1716, 0.3541, 0.25], ["Au", "4a", 0, 0, 0], ["P", "4c", 0, 0.7485, 0.25]], "relaxed_in": "r²SCAN+rVV10", "starting_structure": "a measured one from the Crystallography Open Database"}, "values": {"static_permittivity": 11.2, "electronic_permittivity": 6.32, "ionic_permittivity": 4.84, "refractive_index": 2.51, "principal_refractive_indices": [2.113, 2.447, 2.914], "birefringence": 0.801, "reflectance_below_the_gap": 0.186, "electronic_polarisability_Å3_per_formula_unit": 16.6, "static_permittivity_tensor": [[7.46, 0, 0], [0, 10.6, 0], [0, 0, 15.4]], "electronic_permittivity_tensor": [[4.47, 0, 0], [0, 5.99, 0], [0, 0, 8.49]], "born_charges_e": [{"site": "K", "mean": 1.1, "tensor": [[1.16, 0.15, 0], [0.27, 1.1, 0], [0, 0, 1.03]]}, {"site": "Au", "mean": -0.03, "tensor": [[-0.99, 0, 0], [0, 0.45, -0.79], [0, -2.18, 0.44]]}, {"site": "P", "mean": -2.16, "tensor": [[-1.33, 0, 0], [0, -2.66, 0], [0, 0, -2.51]]}], "infrared_active_frequencies_cm-1": [59, 75, 81, 86, 106, 126, 138, 203, 256, 295], "permittivity_that_each_adds": [0.67, 1.13, 0.1, 0.53, 1.01, 0.13, 0.06, 0.34, 0.52, 0.37], "other_optical_frequencies_cm-1": [49, 74, 88, 89, 106, 116, 133, 155, 176, 262, 324], "highest_polar_longitudinal_frequency_cm-1": 322}, "ground_state": {"method": "r²SCAN+rVV10", "program": "dft", "energy_above_hull_meV_per_atom": 0, "magnetic_order": "none"}, "notes_on_the_results": {"notes": ["The least direct gap is only 1.11 eV in r²SCAN+rVV10, whose gaps are usually too narrow, so the electronic permittivity and the figures that grow with it may be too large. In our tests r²SCAN's ε∞ was 7% above measurement in GaAs, but 29% in Cu₂O, whose band edge has d states.", "Of the 4.84 that the ions add to the mean permittivity, 1.13 comes from the vibration at 75 cm⁻¹ (kinetic energy 50% K and 50% Au), 1.01 from that at 106 cm⁻¹ (73% K and 24% Au) and 0.67 from that at 59 cm⁻¹ (66% Au and 24% K). The polar vibrations' mean frequency, weighted by what each adds and taken over inverse squares, is 90 cm⁻¹.", "The lowest optical vibration's kinetic energy is 99% Au, and the highest one's 99% P.", "The structure's symmetry forbids piezoelectricity."]}, "run_times": {"this_property": ["r²SCAN+rVV10 finite-difference Γ-point phonons with their ground state (8 atoms, 5×5×5 k-mesh): 84 s on 16 vCPUs (Intel Xeon).", "r²SCAN DFPT permittivity and Born charges with their ground state (8 atoms, 5×5×5 k-mesh, further k-points of its own for the field's response): 25 s on 16 vCPUs (AMD EPYC).", "Together these used 29 vCPU-minutes."]}}